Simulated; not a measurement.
{"formula": "Ca2Au8Sn", "space_group": "C2/m", "property": "Mössbauer parameters", "of": {"nucleus": "119Sn"}, "method": {"name": "r²SCAN", "program": "dft", "known_error": "In our tests its isomer shifts missed 27 measured ones by 0.12 mm/s on average, and its splittings were typically a quarter off, and too large for tin(II)."}, "notes": ["The parameters are for atoms at rest. Velocities are for the γ ray of 23.87 keV. The splitting has the sign of eQVzz, for the excited level's tabulated quadrupole moment Q of −132 mb (Stone, IAEA, INDC(NDS)-0833, 2021).", "The isomer shift is against CaSnO₃ or SnO₂, from the density at the nucleus by a straight line that is fitted to the measured shifts of 27 sites. How well it ranks similar crystals hasn't been tested.", "Spin–orbit coupling is left out, which can move the gradients at and beside Au and Sn. In our tests it moved some heavy elements' by next to nothing, and Bi's in Bi₂Se₃ by over half."], "structure": {"cell": {"a": 16.097, "b": 5.723, "c": 5.003, "beta": 101.48}, "sites": [["Ca", "4i", 0.3825, 0, 0.4205], ["Au", "4g", 0, 0.2598, 0], ["Au", "4i", 0.18, 0, 0.6144], ["Au", "8j", 0.1764, 0.2462, 0.1191], ["Sn", "2c", 0, 0, 0.5]], "relaxed_in": "r²SCAN", "starting_structure": "a calculated one from the Alexandria database"}, "values": {"sites": {"Sn": {"isomer_shift_mm_per_s": 2.12, "quadrupole_splitting_mm_per_s": 1.25, "Vzz_1e21_V_per_m2": -14.8, "asymmetry": 0.35, "Vzz_axis": "along b"}}}, "ground_state": {"method": "r²SCAN", "program": "dft", "energy_above_hull_meV_per_atom": 45, "magnetic_order": "none"}, "notes_on_the_results": {"notes": ["By Löwdin's projections, Sn's valence shell holds 1.61 s and 3.10 p electrons, of which the p orbital along the axis of Vzz holds 1.16 electrons, and the two across it 0.97 each on average. These counts move charge from anions to cations, so they compare only between sites with like neighbours, and to about 0.03 electron. In our tests an imbalance of under 0.2 electron followed the gradient poorly. In a few test crystals an s electron was worth about +3.6 mm/s of shift, and a p electron −0.4."]}, "run_times": {"this_property": ["r²SCAN single point with electric field gradients, 2 runs (11 atoms): 10 s (432 k-points) and 17 s (864 k-points) on 16 vCPUs (AMD EPYC).", "r²SCAN single point (11 atoms, 432 k-points): 31 s on 16 vCPUs (Intel Xeon).", "Together these used 15 vCPU-minutes."]}}